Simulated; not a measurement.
{"formula": "Na3WO4Cl", "space_group": "P4/nmm", "property": "relaxed structure and ground state", "method": {"name": "r²SCAN+D3", "program": "dft", "in_general": "The crystal is relaxed with density functional theory in a plane-wave PAW code, using r²SCAN+D3, with spin. That is r²SCAN, a meta-GGA functional, with the D3(BJ) correction for dispersion forces. DFT starts from a learned potential's guess (PET-MAD or PET-OMat) where that lies near the starting structure, and from the starting structure too where the guess goes far. A few collinear magnetic orders are tried wherever a moment survives, and the relaxation keeps the starting symmetry unless such an order lowers it. All this is at 0 K, for perfectly ordered crystals, without zero-point energy, spin–orbit coupling or a Hubbard U. D3 adds an attraction between pairs of atoms, whose strength goes by their elements and their numbers of neighbours. It is used with Becke–Johnson damping and without its three-body term. D4 has one, but its pair terms differ too, since they depend on charges and have other fitted numbers. In the binding between layers, chains or molecules, that difference outweighed the triples in about half of 38 crystals that we compared. For some elements the pairs' strength can change abruptly with the number of neighbours, which put steps of up to 75 meV per atom in the energies of their measured crystals as we scaled the cells. Such steps turned up with Cr, Mn, Fe, Co, Ni, Ge, Mo, Tc, Ru, Pd, In, Sn, W, Re, Tl and Pb, though seldom with some of them."}, "notes": ["The dispersion term of r²SCAN+D3 can change abruptly with an atom's number of neighbours. As we scaled measured crystals' cells, this put steps of up to 8 meV per atom in the energies of some with W. We didn't check this crystal or its elements' references for such a step. One could make its cell and energy wrong."], "structure": {"origin_choice": 2, "cell": {"a": 7.417, "c": 5.269}, "sites": [["Na", "2c", 0.25, 0.25, 0.3506], ["Na", "4d", 0, 0, 0], ["W", "2b", 0.75, 0.25, 0.5], ["O", "8i", 0.25, 0.5584, 0.2962], ["Cl", "2c", 0.25, 0.25, 0.8355]], "relaxed_in": "r²SCAN+D3", "starting_structure": "a measured one from the Crystallography Open Database", "before_relaxation": {"space_group": "P4/nmm", "origin_choice": 2, "cell": {"a": 7.518, "c": 5.36}, "sites": [["Na", "2c", 0.25, 0.25, 0.3603], ["Na", "4d", 0, 0, 0], ["W", "2b", 0.75, 0.25, 0.5], ["O", "8i", 0.25, 0.5611, 0.3019], ["Cl", "2c", 0.25, 0.25, 0.8435]]}}, "values": {"volume_Å3_per_atom": 16.1, "density_g_per_cm3": 4.04, "formation_energy_eV_per_atom": -2.306, "band_gap_eV": 5.32, "least_direct_gap_eV": 5.35, "magnetic_order": "none"}, "measured": ["Measured at an unlisted temperature: a = 7.518 Å and c = 5.360 Å (Han et al., Journal of Solid State Chemistry, 2016; COD 1561544). The relaxed volume is 4.3% smaller. In the measured cell, the relaxed fractional coordinates put every atom within 0.06 Å of its measured place."], "notes_on_the_results": {"notes": ["Relaxed Na₃WO₄Cl: space group P4/nmm, 18 atoms in the primitive cell, 16.10 Å³ per atom, 4.04 g/cm³", "Neighbours: Na1 has 4 O at 2.31 Å and 2 Cl at 2.55 and 2.71 Å [NaO₄Cl₂ octahedron, angles 83 to 97°]. Na2 has 4 O at 2.46 Å and 2 Cl at 2.76 Å [NaO₄Cl₂ octahedron, angles 79 to 101°]. W has 4 O at 1.78 Å [WO₄ tetrahedron]. O has 1 W at 1.78 Å and 3 Na (1 at 2.31 and 2 at 2.46 Å). Cl has 6 Na (1 at 2.55, 1 at 2.71 and 4 at 2.76 Å). The shortest Na–Na distance is 3.21 Å and Na–W 3.72 Å.", "Formation energy: −2.306 eV per atom, from bcc Na (space group Im-3m), bcc W (space group Im-3m), O₂ molecules and Cl₂ molecules.", "Magnetism: no moments survive from a start with parallel spins.", "Band gap (r²SCAN+D3): 5.32 eV, indirect, from Z to Γ. The least direct gap is 5.35 eV, at Γ."]}, "run_times": {"this_calculation": ["r²SCAN+D3 single point, 2 runs (18 atoms): 16 s (45 k-points, spin-polarised) and 20 s (175 k-points) on 4 vCPUs (Intel Xeon).", "r²SCAN+D3 relaxation (18 atoms, 45 k-points, 6 steps): 18 s on 4 vCPUs (Intel Xeon).", "r²SCAN+D3 single point with band energies (18 atoms, 45 k-points, bands at 44 k-points): 6 s on 16 vCPUs (AMD EPYC).", "r²SCAN+D3 single point with band energies (18 atoms, 45 k-points, bands at 21 k-points): 15 s on 4 vCPUs (Intel Xeon).", "s-dftd3, D3 dispersion energies at several volumes (18 atoms): 1 s on 4 vCPUs (Intel Xeon).", "Together these used 6.3 vCPU-minutes."]}}